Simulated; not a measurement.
{"formula": "Cr2VO5", "space_group": "I4_1/amd", "property": "band gap", "method": {"name": "HSE06, without phonons or spin–orbit coupling", "program": "dft", "known_error": "In our tests on 44 magnetic insulators of 3d metals, HSE06 missed the measured gap, mostly an edge of absorption, by 0.7 eV on average, and was usually too wide."}, "notes": ["HSE06 can hold up moments and open a false gap in a compound that is really a metal, as many with one d electron or a mixed valence are.", "The remaining notes are on the crystal's structure and ground state.", "r²SCAN+U can choose the wrong magnetic order, or give one to a crystal that really has none."], "caution": "The crystal's structure or ground state is in some doubt; see the notes after the results.", "structure": {"origin_choice": 2, "cell": {"a": 5.506, "c": 12.516}, "sites": [["Cr", "8c", 0, 0, 1], ["V", "4b", 0, 0.25, 0.375], ["O", "4a", 0, 0.75, 0.125], ["O", "16h", 0, 0.0191, 0.7013]], "relaxed_in": "r²SCAN+U (U = 1 eV on Cr and 1 eV on V)", "starting_structure": "a calculated one from the Alexandria database"}, "values": {"band_gap_eV": 2.46, "gap_type": "direct", "valence_top_at": "Γ", "conduction_bottom_at": "Γ", "least_direct_gap_eV": 2.46, "sizes_of_the_largest_moments_within_atomic_spheres_μB": {"Cr": 2.51, "V": 0.77}}, "ground_state": {"method": "r²SCAN+U", "program": "dft", "energy_above_hull_meV_per_atom": 84, "band_gap_eV": 0.77, "magnetic_order": "ferromagnetic"}, "notes_on_the_results": {"notes": ["Both edges belong to the majority spin.", "The remaining notes are on the crystal's structure and ground state.", "The gap depends on the magnetic order: on the k-points of the final runs in r²SCAN+U, an order with opposed spins at +12.9 meV per Cr or V atom has a gap about 0.4 eV wider than the given order's."]}, "run_times": {"this_property": ["HSE06 single point with band energies (16 atoms, 75 k-points, bands at 8 k-points, spin-polarised): 52 s on 16 vCPUs (AMD EPYC)."]}}